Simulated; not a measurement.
{"formula": "InVO4", "space_group": "Cmcm", "property": "core-level shift in X-ray photoemission", "of": {"line": "In 3d", "reference": "indium, in space group 139"}, "method": {"name": "r²SCAN without spin–orbit coupling, with a core electron taken out of one atom in a supercell of 48 atoms, and the valence electrons relaxed (ΔSCF). Our own script subtracts the reference crystal's result", "program": "VASP 6.6.1, with our DFT code and pydefect 0.10.1 for a charged supercell's images", "known_error": "In our tests on 16 lines of oxides with a gap, 11 shifts were 0.4 to 1.5 eV above the measured ones, by 1.1 on average, and the others, which were Ti's and those of the narrow-gap Bi₂O₂Se, were up to 0.8 below them."}, "notes": ["The hole leaves the supercell charged. The screening part includes a correction of +0.62 eV for its periodic images, with the electrons' permittivity of 3.8 to 4.0 that our DFT code gives in r²SCAN.", "Counted from the valence band's top, as the known error's measurements of such crystals are too, a shift tells as much of that top as of the atom's charge. Counted from the Fermi level, as most spectra are, the line would lie higher by up to that top's real distance from the conduction band. The top is r²SCAN's, whose error differs between kinds of state, so a small shift between two crystals with unlike tops may be the functional's.", "A positive shift is a higher binding energy than the reference's. The initial-state part is from the level's depth in the ground state, and the screening part is positive where the hole is screened less well than in the reference. Satellites, vibrations and surfaces are left out.", "The level's depth is from the crystal's own cell, and the screening part from two runs of the supercell with the same settings, with the hole and without. There the hole's atom is a species of its own, and the others may have softer PAW files.", "The reference was calculated at its measured structure.", "The remaining notes are on the crystal's structure and ground state.", "In our tests on thirteen oxides of pentavalent V, the gap in r²SCAN was from 13% narrower than the measured one to 30% wider, and more often wider."], "values": {"binding_energy_from_the_valence_band_top_eV": 442.47, "binding_energy_shift_eV": -1.43, "initial_state_part_eV": -3.16, "screening_part_eV": 1.73, "counted_from": "the valence band's top", "reference_counted_from": "the Fermi level"}, "structure": {"cell": {"a": 5.745, "b": 8.523, "c": 6.645}, "sites": [["In", "4a", 0, 0, 0], ["V", "4c", 0, 0.3599, 0.25], ["O", "8f", 0, 0.248, 0.0458], ["O", "8g", 0.2431, 0.9752, 0.25]], "relaxed_in": "r²SCAN", "starting_structure": "a measured one from the Crystallography Open Database"}, "ground_state": {"method": "r²SCAN", "program": "our DFT code", "energy_above_hull_meV_per_atom": 0, "magnetic_order": "none"}, "run_times": {"this_property": ["Our DFT code, r²SCAN DFPT permittivity and Born charges with their ground state (12 atoms, 60 k-points, further k-points of its own for the field's response): 8 s on 16 vCPUs (AMD EPYC).", "pydefect, image-charge correction: 2 s on 4 vCPUs (Intel Xeon).", "Its runs, timed or not, include those on its reference."]}}